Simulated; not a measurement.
{"formula": "Mg2B2O5", "space_group": "P-1", "property": "point defect", "of": {"defect": "F on O's site", "site": ["O", "2i", 0.2708, 0.7249, 0.5053]}, "method": {"name": "r²SCAN supercell at one k-point, searched from several starting structures in PBEsol, corrected for its size, and set against HSE06's band edges", "program": "VASP 6.6.1, with our DFT code for the band edges and the permittivity, and pydefect 0.10.1 for the correction", "known_error": "Twenty donors' levels were 0.15 eV from measured ones on average, but the seven deeper than 0.1 eV were 0.4 off and the worst 1.4; formation energies were 0.5 eV off for Schottky and Frenkel pairs, nearly all in halides, and a like calculation of neutral oxygen vacancies was 0.8 eV off."}, "notes": ["The remaining notes are on the crystal's structure and ground state.", "The gap in r²SCAN is typically 20 to 30% too narrow, by our tests."], "caution": "Some of these results are doubtful; see the notes after them.", "values": {"host_band_gap_eV": 7.17, "stable_charges": [1, -1], "transition_levels": [{"charges": "+1/-1", "above_valence_band_eV": 4.83, "below_conduction_band_eV": 2.35}], "formation_energy_with_fermi_level_at_valence_band_top_eV": {"+1": -2.56, "0": 2.73, "-1": 7.1}, "formation_energy_with_fermi_level_in_mid_gap_eV": 1.03, "growth_for_these_energies": {"favours_the_defect": "most", "chemical_potentials_from_elements_at_0_K_eV": {"F": -4.78, "O": -4.23}, "in_equilibrium_with": ["solid B₆O from the Materials Project", "solid Mg₃B₇O₁₃F (structure by analogy)", "solid Mg₃(BO₃)F₃ from the Materials Project"]}, "capture_of_a_carrier": {"charge_before": -1, "captures": "hole", "zero_phonon_line_eV": 4.37, "relaxation_energy_eV": 2.34, "mean_phonon_energy_meV": 93, "huang_rhys_factor": 25.1, "classical_barrier_to_nonradiative_capture_eV": 0.44, "emission_peak_if_radiative_eV": 2.03, "emission_width_at_300_K_eV": 1.13}}, "structure": {"cell": {"a": 3.111, "b": 6.162, "c": 9.202, "alpha": 104.43, "beta": 90.26, "gamma": 92.08}, "sites": [["Mg", "2i", 0.2313, 0.2098, 0.3543], ["Mg", "2i", 0.2657, 0.6271, 0.8973], ["B", "2i", 0.1644, 0.1205, 0.8308], ["B", "2i", 0.1995, 0.6817, 0.3569], ["O", "2i", 0.0632, 0.8618, 0.3001], ["O", "2i", 0.2357, 0.3042, 0.9466], ["O", "2i", 0.2416, 0.4775, 0.2583], ["O", "2i", 0.2708, 0.7249, 0.5053], ["O", "2i", 0.2771, 0.9069, 0.8197]], "relaxed_in": "r²SCAN", "starting_structure": "a measured one from the Crystallography Open Database"}, "ground_state": {"method": "r²SCAN", "program": "our DFT code", "energy_above_hull_meV_per_atom": 0, "magnetic_order": "none"}, "notes_on_the_results": {"notes": ["Charges from +1 to −1 were calculated, in a supercell of 108 atoms whose images lie 10.3 Å apart. There, at one mean-value k-point, away from Γ, VASP relaxed twelve defect structures with PBEsol, and then, with r²SCAN, the best at each charge that the defect held. A relaxation stops, often at its first step in the second functional, once it is predicted to gain under 4 meV more in the first or 8 meV in the second, and that gain is counted. One that runs out of steps may have up to 50 meV left. The size correction (after Kumagai and Oba) uses a static permittivity of 6.2 to 7.3 by axis. Of three sites it is on the one that is lowest at a charge of +1, by 0.54 and 0.99 eV in PBEsol. Its other charges were started only there, and on another site its levels may differ. Of the five sites that O has, only three were calculated.", "Aligned by the mean electrostatic potential, HSE06's valence-band top lies 0.91 eV below r²SCAN's, and its conduction-band bottom 0.25 eV above r²SCAN's, whose gap is 6.02 eV with the supercell's settings. Unless it is said below, a deep level stays put while those edges move, so its depth changes by that edge's shift.", "The level (+1/−1) takes more than one electron at once (negative U), and there the charge 0 lies 0.46 eV higher.", "At a charge of +1, it has 1 B at 1.42 Å and 1 Mg at 2.14 Å, where O had 1 B at 1.34 Å and 2 Mg at 1.98 to 2.02 Å (of which 1 Mg is now 2.24 Å away). At a charge of −1, it has 2 Mg at 1.90 to 1.97 Å and 1 B at 2.20 Å, where O had 1 B at 1.34 Å and 2 Mg at 1.98 to 2.02 Å, and one B atom has moved 0.9 Å away from the defect's site.", "At a charge of −1 the defect can capture a hole from the valence-band top, which frees 4.37 eV. The atoms then move, by 4.1 amu^½ Å in mass-weighted distance, and give 2.34 eV to phonons, so the emission peaks at 2.03 eV. Of that relaxation, 0.38 eV is the correction for the cell's size, mostly for the ions' polarisation beyond it. The motion and its forces are only those within the cell. By the forces that set off that motion, the phonons' mean energy is 93 meV, and so the Huang–Rhys factor is 25. That makes the band 1.10 eV wide at half its height in the cold, and 1.13 eV at 300 K. The two states' parabolas cross 0.44 eV up, which is the classical barrier to capture without light. Any error in HSE06's gap passes into these energies. This capture is at the level (0/−1), 4.37 eV above the valence-band top and 2.81 eV below the conduction-band bottom. That isn't among the levels above, since the state at a charge of 0 misses being stable by 0.46 eV where it comes nearest. In that state, with one unpaired electron and 52% of the atoms' spin on one B, it has 1 B at 1.58 Å and 2 Mg at 2.05 Å, where O had 1 B at 1.34 Å and 2 Mg at 1.98 to 2.02 Å. Stiff modes rule the phonons' mean energy, so the Huang–Rhys factor is a lower bound. The hole is taken from its band's edge, though by this method it first traps itself in this crystal, by 1.12 eV, which would lower the zero-phonon line by as much. In our tests in GaN, this method's emission peaks were 0.15 to 0.9 eV too low.", "F₂ and O₂ are taken as no richer than at 1000 K and 1 bar, and all else is at 0 K. With the Fermi level less than 2.56 eV above the valence-band top, or less than 0.07 eV below the conduction-band bottom, its energy is below zero, so it would form until it had pushed the Fermi level back.", "Only the nearest neighbours are listed, so longer bonds may be left out. HSE06 often makes so wide a gap too narrow, by a few tenths of an eV or, in the widest, by over 2 eV, so levels may lie further from one edge or both than is given, and one just inside the true gap may be missed. The edges' error also passes into the formation energies of charged states, and of those with a shallow or localised carrier."]}, "run_times": {"this_property": ["Our DFT code, r²SCAN single point (18 atoms, 60 k-points): 12 s on 4 vCPUs (AMD EPYC).", "Our DFT code, HSE06 single point with band energies (18 atoms, 30 k-points, bands at 1 k-point): 47 s on 16 vCPUs (AMD EPYC).", "Our DFT code, r²SCAN single point with band energies (18 atoms, 120 k-points, bands at 4 k-points): 9 s on 16 vCPUs (AMD EPYC).", "Our DFT code, r²SCAN DFPT Γ-point phonons, permittivity and Born charges with their ground state (18 atoms, 60 k-points, further k-points of its own for the field's response): 32 s on 16 vCPUs (AMD EPYC).", "pydefect, finite-size charge corrections, 12 runs: 2 to 5 s each on 4 vCPUs (AMD EPYC), summing to 41 s.", "Its runs, timed or not, include those on the perfect crystal, and any on an element, but not those behind its hull of competing phases."]}}